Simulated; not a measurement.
{"series": "WSi₂N₄ in rhombohedral (ABC) stacking", "what_changes": "the number of layers", "about": "These values are gathered from the members' own records, and the series may have further members that aren't given here. A pair of members is compared in the methods that have both. The methods disagree on it if two put it in opposite orders, each by more than any stated margin, and it's otherwise too close to tell if one is within that margin. Signs are counted likewise. A percentage is null where the mean size is within the margin. Agreement between methods doesn't show that they're right.", "quantities": [{"quantity": "the potential's step, in mV", "methods_and_checks": ["Plane-wave PAW DFT in VASP, for free-standing layers with static nuclei, each in its method's own structure. Any values in HSE06 or the RPA are instead single points on the r²SCAN+rVV10 structures. Each layer's type of structure is assumed, and it may never have been made in that form. A stacking's letters are its planes' sites from the bottom, with capitals for the anions and a space between layers. A step is the electrostatic potential in the vacuum above less that below. r²SCAN+rVV10's steps are 10% off measured ones in bilayers and 20% in thicker stacks, for BN and dichalcogenides. It puts MoS₂'s above those of WS₂, MoSe₂ and WSe₂, where the one study of all four puts it lowest. Binding energies and gaps weren't checked against measurements. "], "members": [{"member": "3 layers, as AbBcBbA BcCaCcB CaAbAaC", "r²SCAN+rVV10": 267.8, "LDA": 280.1, "HSE06-D3(BJ)": 259.0}, {"member": "4 layers, as AbBcBbA BcCaCcB CaAbAaC AbBcBbA", "r²SCAN+rVV10": 401.1, "LDA": 421.2, "HSE06-D3(BJ)": 388.0}], "agreement": {"margin": 2.0, "all methods": {"on_each_member's_sign": {"agree": 2, "disagree": 0}, "on_each_pair's_order": {"agree": 1, "disagree": 0}}, "LDA against r²SCAN+rVV10": {"on_each_member's_sign": {"agree": 2, "disagree": 0}, "on_each_pair's_order": {"agree": 1, "disagree": 0}, "mean_difference": 16.2, "mean_absolute_difference_as_percent_of_the_mean_size": 4.8, "mean_absolute_difference_in_changes_between_members_as_percent_of_their_mean_size": 5.9}, "HSE06-D3(BJ) against r²SCAN+rVV10": {"on_each_member's_sign": {"agree": 2, "disagree": 0}, "on_each_pair's_order": {"agree": 1, "disagree": 0}, "mean_difference": -11.0, "mean_absolute_difference_as_percent_of_the_mean_size": 3.3, "mean_absolute_difference_in_changes_between_members_as_percent_of_their_mean_size": 3.2}}}, {"quantity": "the binding energy per interface, in meV/Å²"}, {"quantity": "the gap, in eV", "methods_and_checks": ["Plane-wave PAW DFT in VASP, for free-standing layers with static nuclei, each in its method's own structure. Any values in HSE06 or the RPA are instead single points on the r²SCAN+rVV10 structures. Each layer's type of structure is assumed, and it may never have been made in that form. A stacking's letters are its planes' sites from the bottom, with capitals for the anions and a space between layers. A step is the electrostatic potential in the vacuum above less that below. r²SCAN+rVV10's steps are 10% off measured ones in bilayers and 20% in thicker stacks, for BN and dichalcogenides. It puts MoS₂'s above those of WS₂, MoSe₂ and WSe₂, where the one study of all four puts it lowest. Binding energies and gaps weren't checked against measurements. "], "members": [{"member": "3 layers, as AbBcBbA BcCaCcB CaAbAaC", "r²SCAN+rVV10": 1.98, "LDA": 1.775, "HSE06": 2.466}, {"member": "4 layers, as AbBcBbA BcCaCcB CaAbAaC AbBcBbA", "r²SCAN+rVV10": 1.847, "LDA": 1.634, "HSE06": 2.337}], "agreement": {"margin": 0.01, "all methods": {"on_each_member's_sign": {"agree": 2, "disagree": 0}, "on_each_pair's_order": {"agree": 1, "disagree": 0}}, "LDA against r²SCAN+rVV10": {"on_each_member's_sign": {"agree": 2, "disagree": 0}, "on_each_pair's_order": {"agree": 1, "disagree": 0}, "mean_difference": -0.209, "mean_absolute_difference_as_percent_of_the_mean_size": 10.9, "mean_absolute_difference_in_changes_between_members_as_percent_of_their_mean_size": 6.0}, "HSE06 against r²SCAN+rVV10": {"on_each_member's_sign": {"agree": 2, "disagree": 0}, "on_each_pair's_order": {"agree": 1, "disagree": 0}, "mean_difference": 0.488, "mean_absolute_difference_as_percent_of_the_mean_size": 25.5, "mean_absolute_difference_in_changes_between_members_as_percent_of_their_mean_size": 3.0}}}]}